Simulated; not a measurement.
{"series": "Core levels after a step on α-cristobalite SiO₂(101) with 4.9 single silanols per nm²: GaL₃ binds at O–H and loses L as HL", "what_changes": "the ligand L", "about": "These values are gathered from the members' own records, and the series may have further members that aren't given here. A pair of members is compared in the methods that have both. The methods disagree on it if two put it in opposite orders, each by more than any stated margin, and it's otherwise too close to tell if one is within that margin. Signs are counted likewise. A percentage is null where the mean size is within the margin. Agreement between methods doesn't show that they're right.", "quantities": [{"quantity": "Ga 2p3/2 binding energy from the clean face's vacuum level, in eV", "methods_and_checks": ["Plane-wave PAW DFT in VASP 6.6.1, as the difference of total energies with and without a core hole, corrected on a surface for the hole's periodic images. Each functional takes the same structure, which r²SCAN+rVV10 in our DFT code relaxed, mostly from a learned potential's proposal. Each element's binding energies are tied to one measured line, so the functionals' agreement on their size shows little, and it's their changes between members that test them. The runs have a frozen core, and on our test molecules r²SCAN's 2p shifts of Al, Si, P and S were on average 6 to 7% larger than all-electron PySCF's, by up to 0.6 eV, and some metals' were off by as large a share or more. A small shift whose initial- and final-state parts nearly cancel can be off by a larger one. A member with unlike atoms of an element gives the sort that its note names. Unless the quantity names an element, that atom can be of another element from one member to the next, as the one that binds comes first. Outside metals each face has its own zero, its vacuum level, so a change of binding energy between faces includes that of their potentials, and spectra wouldn't show it as it stands. Members can differ in their site and coverage, and their own records have the known errors."], "members": [{"member": "Et", "note": "2p3/2 of Ga in C4H10Ga, bonded to 2 C, and to 2 O of the surface; its sort is unchecked against measurements", "r²SCAN": 1122.73, "HSE06": 1122.78, "PBEsol": 1122.57}, {"member": "Me", "note": "2p3/2 of Ga in C2H6Ga, bonded to 2 C, and to 2 O of the surface; its sort is unchecked against measurements", "r²SCAN": 1122.96, "HSE06": 1123.0, "PBEsol": 1122.81}], "agreement": {"margin": 0.1, "all methods": {"on_each_member's_sign": {"agree": 2, "disagree": 0}, "on_each_pair's_order": {"agree": 1, "disagree": 0}}, "HSE06 against r²SCAN": {"on_each_member's_sign": {"agree": 2, "disagree": 0}, "on_each_pair's_order": {"agree": 1, "disagree": 0}, "mean_difference": 0.045, "mean_absolute_difference_as_percent_of_the_mean_size": 0.0, "mean_absolute_difference_in_changes_between_members_as_percent_of_their_mean_size": 4.3}, "PBEsol against r²SCAN": {"on_each_member's_sign": {"agree": 2, "disagree": 0}, "on_each_pair's_order": {"agree": 1, "disagree": 0}, "mean_difference": -0.155, "mean_absolute_difference_as_percent_of_the_mean_size": 0.0, "mean_absolute_difference_in_changes_between_members_as_percent_of_their_mean_size": 4.3}}}, {"quantity": "C 1s binding energy from the clean face's vacuum level, in eV", "methods_and_checks": ["Plane-wave PAW DFT in VASP 6.6.1, as the difference of total energies with and without a core hole, corrected on a surface for the hole's periodic images. Each functional takes the same structure, which r²SCAN+rVV10 in our DFT code relaxed, mostly from a learned potential's proposal. Each element's binding energies are tied to one measured line, so the functionals' agreement on their size shows little, and it's their changes between members that test them. The runs have a frozen core, and on our test molecules r²SCAN's 2p shifts of Al, Si, P and S were on average 6 to 7% larger than all-electron PySCF's, by up to 0.6 eV, and some metals' were off by as large a share or more. A small shift whose initial- and final-state parts nearly cancel can be off by a larger one. A member with unlike atoms of an element gives the sort that its note names. Unless the quantity names an element, that atom can be of another element from one member to the next, as the one that binds comes first. Outside metals each face has its own zero, its vacuum level, so a change of binding energy between faces includes that of their potentials, and spectra wouldn't show it as it stands. Members can differ in their site and coverage, and their own records have the known errors."], "members": [{"member": "Et", "note": "1s of C in C4H10Ga, bonded to 2 H, C and Ga; its sort is unchecked against measurements", "r²SCAN": 289.12, "HSE06": 289.16, "PBEsol": 289.22}, {"member": "Me", "note": "1s of C in C2H6Ga, bonded to 3 H and Ga; its sort is unchecked against measurements", "r²SCAN": 289.25, "HSE06": 289.27, "PBEsol": 289.31}], "agreement": {"margin": 0.1, "all methods": {"on_each_member's_sign": {"agree": 2, "disagree": 0}, "on_each_pair's_order": {"agree": 0, "disagree": 0, "too_close_to_tell": 1}}, "HSE06 against r²SCAN": {"on_each_member's_sign": {"agree": 2, "disagree": 0}, "on_each_pair's_order": {"agree": 1, "disagree": 0}, "mean_difference": 0.03, "mean_absolute_difference_as_percent_of_the_mean_size": 0.0, "mean_absolute_difference_in_changes_between_members_as_percent_of_their_mean_size": 15.4}, "PBEsol against r²SCAN": {"on_each_member's_sign": {"agree": 2, "disagree": 0}, "on_each_pair's_order": {"agree": 0, "disagree": 0, "too_close_to_tell": 1}, "mean_difference": 0.08, "mean_absolute_difference_as_percent_of_the_mean_size": 0.0, "mean_absolute_difference_in_changes_between_members_as_percent_of_their_mean_size": 30.8}}}, {"quantity": "shift from the substrate's own line, of a surface atom that the species has changed, in eV", "methods_and_checks": ["Plane-wave PAW DFT in VASP 6.6.1, as the difference of total energies with and without a core hole, corrected on a surface for the hole's periodic images. Each functional takes the same structure, which r²SCAN+rVV10 in our DFT code relaxed, mostly from a learned potential's proposal. Each element's binding energies are tied to one measured line, so the functionals' agreement on their size shows little, and it's their changes between members that test them. The runs have a frozen core, and on our test molecules r²SCAN's 2p shifts of Al, Si, P and S were on average 6 to 7% larger than all-electron PySCF's, by up to 0.6 eV, and some metals' were off by as large a share or more. A small shift whose initial- and final-state parts nearly cancel can be off by a larger one. A member with unlike atoms of an element gives the sort that its note names. Unless the quantity names an element, that atom can be of another element from one member to the next, as the one that binds comes first. Outside metals each face has its own zero, its vacuum level, so a change of binding energy between faces includes that of their potentials, and spectra wouldn't show it as it stands. Members can differ in their site and coverage, and their own records have the known errors."], "members": [{"member": "Et", "note": "1s of surface O bonded to Si, and to Ga of the species; its sort is unchecked against measurements", "r²SCAN": -1.6, "HSE06": -1.62, "PBEsol": -1.51}, {"member": "Me", "note": "1s of surface O bonded to Si, and to Ga of the species; its sort is unchecked against measurements", "r²SCAN": -1.58, "HSE06": -1.59, "PBEsol": -1.49}], "agreement": {"margin": 0.1, "all methods": {"on_each_member's_sign": {"agree": 2, "disagree": 0}, "on_each_pair's_order": {"agree": 0, "disagree": 0, "too_close_to_tell": 1}}, "HSE06 against r²SCAN": {"on_each_member's_sign": {"agree": 2, "disagree": 0}, "on_each_pair's_order": {"agree": 0, "disagree": 0, "too_close_to_tell": 1}, "mean_difference": -0.015, "mean_absolute_difference_as_percent_of_the_mean_size": 0.9, "mean_absolute_difference_in_changes_between_members_as_percent_of_their_mean_size": null}, "PBEsol against r²SCAN": {"on_each_member's_sign": {"agree": 2, "disagree": 0}, "on_each_pair's_order": {"agree": 0, "disagree": 0, "too_close_to_tell": 1}, "mean_difference": 0.09, "mean_absolute_difference_as_percent_of_the_mean_size": 5.7, "mean_absolute_difference_in_changes_between_members_as_percent_of_their_mean_size": null}}}]}